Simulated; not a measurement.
{"formula": "Hf5MoFe4", "space_group": "P4/mmm", "property": "relaxed structure and formation energy", "method": {"name": "r²SCAN", "program": "our DFT code", "known_error": "On magnetic metals in our tests, it missed measured formation enthalpies by 0.08 eV per atom and volumes by 2% on average. Its competing phases and elements may have used any of our builds. Put on one zero, their energies agreed within 0.13 meV per atom in nine of ten, but about one magnetic run in fifty ended in another state."}, "notes": ["A learned potential took the relaxation's first steps, and DFT finished it. No distortion of lower symmetry was looked for, except any that an order of spins or orbitals brings, so the crystal may be unstable against one.", "The values with spin–orbit coupling rest on a further run, with no atom moved and the spins started along c. All the others leave it out. In our tests on six compounds, our DFT code and VASP differed by 0.01 eV per atom on average in the coupling's effect on the formation energy.", "The hull is built from a list of measured and predicted phases of these elements, in the same method. Most of those were relaxed by a learned potential and then loosely by DFT, which in a few left the potential's cell as it was.", "In our tests the cohesive energies of 22 transition metals missed by 0.4 eV per atom on average, and a compound carries its elements' errors in proportion.", "The states at the Fermi level are averaged over about 0.1 eV.", "A label such as Hf1 counts that element's sites, in the structure's order.", "The formation energy is relative to hcp Hf, bcc Mo and ferromagnetic bcc Fe.", "Our list of phases has no other structure of this formula, so none was compared.", "r²SCAN puts the magnetic metals Cr, Fe and Co too low in energy beside many of their compounds, so one that has been made can seem unstable, most of all where that element is among its competing phases. In our tests, the formation energies of CoSb, Co₂P, Zr₂Co, HfCo₂, FeGe, FeSi and Cr₃Si lay about 0.1 to 0.2 eV per atom above measured ones, but those of Pt's alloys with Cr or Fe (CrPt₃, FePt, FePt₃ and Fe₃Pt) lay about as far below.", "r²SCAN can give a metal moments that are too large, or that the real one lacks, and can choose the wrong order."], "caution": "Some of these results are doubtful; see the notes after them.", "structure": {"cell": {"a": 3.179, "c": 15.899}, "sites": [["Hf", "1a", 0, 0, 0], ["Hf", "2g", 0, 0, 0.1948], ["Hf", "2g", 0, 0, 0.3906], ["Mo", "1d", 0.5, 0.5, 0.5], ["Fe", "2h", 0.5, 0.5, 0.0974], ["Fe", "2h", 0.5, 0.5, 0.2928]], "relaxed_in": "r²SCAN", "before_relaxation": {"source": "a calculated one from the Alexandria database", "space_group": "P4/mmm", "cell": {"a": 3.163, "c": 16.015}, "sites": [["Hf", "1a", 0, 0, 0], ["Hf", "2g", 0, 0, 0.1956], ["Hf", "2g", 0, 0, 0.3914], ["Mo", "1d", 0.5, 0.5, 0.5], ["Fe", "2h", 0.5, 0.5, 0.097], ["Fe", "2h", 0.5, 0.5, 0.2909]]}}, "values": {"formation_energy_eV_per_atom": -0.078, "energy_above_hull_meV_per_atom": 101, "cohesive_energy_eV_per_atom": 5.69, "band_gap_eV": 0.0, "states_at_fermi_level_per_eV_per_atom": 0.61, "unenhanced_sommerfeld_coefficient_mJ_per_K2_per_mol_of_atoms": 1.45, "density_g_per_cm3": 12.52, "volume_Å3_per_atom": 16.07, "magnetic_order": "antiferromagnetic", "kind_of_order_is_decided_in_this_method": false, "net_moment_μB_per_formula_unit": 0.0, "formation_energy_with_spin_orbit_eV_per_atom": -0.09, "band_gap_with_spin_orbit_eV": 0.0, "states_at_fermi_level_with_spin_orbit_per_eV_per_atom": 0.62, "dimensions_of_bonding": 3, "is_polar": false, "nearest_neighbours_Å": {"Hf–Fe": 2.73, "Hf–Mo": 2.84}, "neighbours": {"Hf1": "8 Fe at 2.73 Å and 6 Hf (2 at 3.10 and 4 at 3.18 Å)", "Hf2": "8 Fe (4 at 2.73 and 4 at 2.74 Å) and 6 Hf (1 at 3.10, 1 at 3.11 and 4 at 3.18 Å)", "Hf3": "4 Fe at 2.73 Å, 4 Mo at 2.84 Å and 6 Hf (1 at 3.11, 4 at 3.18 and 1 at 3.48 Å)", "Mo": "8 Hf at 2.84 Å and 4 Mo at 3.18 Å", "Fe1": "8 Hf at 2.73 Å and 6 Fe (1 at 3.10, 1 at 3.11 and 4 at 3.18 Å)", "Fe2": "8 Hf (4 at 2.73 and 4 at 2.74 Å) and 5 Fe (1 at 3.11 and 4 at 3.18 Å)"}, "shortest_distances_of_other_pairs_Å": {"Mo–Fe": 3.29}, "lowest_mixture_of_other_formulas": [{"formula": "HfFe2", "space_group": "Fd-3m", "share_of_atoms": 0.6, "formation_energy_eV_per_atom": -0.256, "structure_is_from": "the Materials Project"}, {"formula": "Hf", "share_of_atoms": 0.25}, {"formula": "HfMo2", "space_group": "Fd-3m", "share_of_atoms": 0.15, "formation_energy_eV_per_atom": -0.166, "structure_is_from": "the Materials Project"}], "energy_above_that_mixture_meV_per_atom": 101}, "notes_on_the_results": {"notes": ["The magnetic order is undecided, since the lowest states are too close to rank with confidence."]}, "run_times": {"relaxation_and_ground_state": ["The learned potential PET-OMat, first guess at the structure, which DFT may not use (10 atoms): 8 s on 4 vCPUs (AMD EPYC).", "Our DFT code, r²SCAN single point, 14 runs (10 atoms): from 15 s (324 k-points, light settings) to 4.5 min (324 k-points, spin-polarised, light settings) on 4 vCPUs (Intel Xeon), summing to 20 min.", "Our DFT code, r²SCAN single point, 25 runs (spin-polarised): from 16 s (20 atoms, 196 k-points, light settings) to 85 s (20 atoms, 200 k-points, light settings) on 16 vCPUs, summing to 15 min.", "Our DFT code, r²SCAN relaxation, 9 runs: from 6 s (10 atoms, 288 k-points, 4 steps) to 86 s (20 atoms, 144 k-points, spin-polarised, 6 steps) on 16 vCPUs, summing to 6.1 min.", "Our DFT code, r²SCAN single point, 2 runs (spin-polarised, light settings): 94 s (20 atoms, 162 k-points) and 3.0 min (10 atoms, 324 k-points) on 16 vCPUs (AMD EPYC).", "Our DFT code, r²SCAN single point, 2 runs (10 atoms, spin-polarised): 91 s (288 k-points, light settings) and 8.6 min (50 k-points) on 4 vCPUs (Intel Xeon).", "Our DFT code, r²SCAN single point with band energies (20 atoms, 288 k-points, bands at 120 k-points, spin-polarised): 68 s on 16 vCPUs (AMD EPYC).", "Our DFT code, r²SCAN single point with density of states (20 atoms, 81 k-points, 648-point k-mesh for the density of states, spin-polarised): 28 s on 16 vCPUs (AMD EPYC).", "Our DFT code, r²SCAN+SOC single point with density of states (20 atoms, 81 k-points, 648-point k-mesh for the density of states): 2.2 min on 16 vCPUs (AMD EPYC).", "Together these used 9.7 vCPU-hours."]}}